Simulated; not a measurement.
{"formula": "HfZr4C4", "space_group": "I4/m", "property": "orbital make-up of the electronic states", "method": {"name": "r²SCAN, with Löwdin's projections of the states", "program": "our DFT code", "known_error": "In our tests on 61 crystals, our DFT code and VASP agreed within 0.05 eV on a centre and 1 point on a share nine times in ten, but another choice of orbitals often changes a share by 10 to 60% of itself, and typically moves a centre by 0.1 eV, or by 0.3 for an early metal's d and 0.7 for a metal's p."}, "notes": ["Our DFT code projects the states on free atoms' orbitals, made orthogonal by Löwdin's method, and our own script averages over energy, so counts and shares are approximate.", "A shell's centre is the mean energy of the middle 80% of its filled states, over all its element's atoms, and its marks are the means around their 10% and 90% points. Its count includes its share of the bonds, so a formally empty shell has one too.", "Energies are from the Fermi level, and states are counted down to −17 eV. A shell may have gaps between its marks, so its centre is a mean and needn't be a level. Weight in a distant band can pull a mark far out, and the centre too.", "Densities of states are of both spins, and are converged to about 5%, except beside narrow peaks and in dips. Those at the Fermi level are averaged over about 0.1 eV, so beside a steep edge they take in its tail.", "The rest of the states lies in shells that aren't named, such as most elements' outer s, or in no orbital, as between the atoms. Most metals' empty p shells aren't projected on, so their neighbours' counts and shares take in part of that weight.", "These states are calculated without spin–orbit coupling, which would split Hf 5d."], "structure": {"cell": {"a": 7.446, "c": 4.696}, "sites": [["Hf", "2a", 0, 0, 0], ["Zr", "8h", 0.1883, 0.3904, 0], ["C", "8h", 0.0964, 0.705, 0]], "relaxed_in": "r²SCAN", "starting_structure": "a calculated one from the Alexandria database"}, "values": {"filled_shells": {"Hf 5d": {"electrons_per_atom": 2.7, "centre_eV": null, "lower_mark_eV": null, "upper_mark_eV": -0.6}, "Zr 4d": {"electrons_per_atom": 2.8, "centre_eV": null, "lower_mark_eV": null, "upper_mark_eV": -0.7}, "C 2p": {"electrons_per_atom": 3.3, "centre_eV": -2.93, "lower_mark_eV": -4.5, "upper_mark_eV": -1.7}}, "states_at_the_fermi_level_per_eV_per_atom": 0.24, "mean_states_per_eV_per_atom_in_ranges_from_the_fermi_level": {"−1.5 to 0 eV": 0.32, "−0.3 to 0 eV": 0.27, "0 to 0.3 eV": 0.24, "0 to 1.5 eV": 0.33}, "shares_at_the_fermi_level_percent": {"Zr 4d": 62, "Hf 5d": 17, "C 2p": 17, "the rest": 4}, "states_at_the_fermi_level_per_eV_per_atom_of_its_element": {"Hf 5d": 0.37, "Zr 4d": 0.33, "C 2p": 0.09}}, "ground_state": {"method": "r²SCAN", "program": "our DFT code", "energy_above_hull_meV_per_atom": 36, "magnetic_order": "none"}, "notes_on_the_results": {"notes": ["Part of Hf 5d lies far down, among the s bands, which pull its lower mark down to −8.4 eV, and can pull its centre too, which comes out at −2.76 eV, so neither is given as a value.", "Part of Zr 4d lies far down, among the s bands, which pull its lower mark down to −8.5 eV, and can pull its centre too, which comes out at −3.01 eV, so neither is given as a value.", "Within 1.5 eV of the Fermi level the density of states, per eV and atom and averaged over about 0.1 eV, is highest (0.56) at −1.00 eV. It stays above half of that from −1.23 to −0.63 eV. Within 1.5 eV of the Fermi level it is lowest (0.18) at −1.35 eV."]}, "run_times": {"this_property": ["Our DFT code, r²SCAN single point with density of states (9 atoms, 9×9×9 k-mesh, 17×17×17 k-mesh for the density of states): 24 s on 16 vCPUs (AMD EPYC)."]}}